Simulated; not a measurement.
{"formula": "CuHgPtO4", "space_group": "Imma", "property": "Bader charges", "method": {"name": "r²SCAN+U (U = 3 eV on Cu), with Bader's analysis of the density", "program": "our DFT code", "known_error": "In our tests on over 100 crystals, our DFT code's and VASP's mean charges of an element differed by 0.01 e in the median, and by about 0.3 e at most, in perchlorates, where our DFT code's match a calculation with all the electrons."}, "notes": ["Sites are numbered by element in the order of the structure's list, and are given only where an element's atoms differ by 0.05 e or more.", "A Bader charge is not an oxidation state: in a salt it's usually smaller, and in an alloy it also counts how the atoms share the space.", "Our own script averages the atoms' charges, and gives any maximum of the density on a bond between two like atoms of a non-metal or metalloid to those atoms.", "The values leave out spin–orbit coupling.", "The remaining notes are on the crystal's structure and ground state.", "In our tests on ten oxides and oxychlorides of divalent Cu, the gap in r²SCAN with a U missed measured ones by 0.4 eV on average, and was from 1.0 too narrow to 0.4 too wide.", "r²SCAN+U can choose the wrong magnetic order, or give one to a crystal that really has none.", "Where Cu is beyond divalent, the gap and the moments can be false: r²SCAN with a U gave both to LaCuO₃, whose films are paramagnetic metals (Wang et al., arXiv:2504.07369, 2025)."], "values": {"mean_charges_e": {"Cu": 1.2, "Hg": 1.02, "Pt": 1.62, "O": -0.96}, "charges_of_unlike_sites_e": {"O1": -1.0, "O2": -0.92}, "mean_basin_volumes_Å3": {"Cu": 10.0, "Hg": 19.9, "Pt": 12.8, "O": 11.2}}, "structure": {"cell": {"a": 5.737, "b": 6.261, "c": 9.755}, "sites": [["Cu", "4c", 0.25, 0.25, 0.25], ["Hg", "4e", 0, 0.25, 0.6655], ["Pt", "4a", 0, 0, 0], ["O", "8h", 0, 0.0431, 0.2048], ["O", "8i", 0.2235, 0.25, 0.9979]], "relaxed_in": "r²SCAN+U (U = 3 eV on Cu)", "starting_structure": "a calculated one from the Alexandria database"}, "ground_state": {"method": "r²SCAN+U", "program": "our DFT code", "energy_above_hull_meV_per_atom": 0, "magnetic_order": "antiferromagnetic"}, "run_times": {"this_property": ["Our DFT code, r²SCAN+U single point with Bader charges (28 atoms, 128 k-points, spin-polarised): 2.4 min on 16 vCPUs (Intel Xeon)."]}}